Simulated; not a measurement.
{"formula": "SrCoAgP", "space_group": "P4/nmm", "property": "altermagnetism and spin splitting", "method": {"name": "r²SCAN", "program": "dft", "known_error": "Its classing of a given order agreed with a second analysis for all 137 antiferromagnets in our tests, so it is as sure as the calculated order and structure."}, "notes": ["The remaining notes are on the crystal's structure and ground state.", "r²SCAN puts the magnetic metals Cr, Fe and Co too low in energy beside many of their compounds, so one that has been made can seem unstable, most of all where that element is among its competing phases.", "r²SCAN can give a metal moments that are too large, or that the real one lacks, and can choose the wrong order."], "caution": "The crystal's structure or ground state is in some doubt; see the notes after the results.", "structure": {"origin_choice": 2, "cell": {"a": 3.823, "c": 11.028}, "sites": [["Sr", "2c", 0.25, 0.25, 0.2442], ["Co", "2a", 0.75, 0.25, 0], ["Ag", "2b", 0.75, 0.25, 0.5], ["P", "2c", 0.25, 0.25, 0.8985]], "relaxed_in": "r²SCAN", "starting_structure": "a calculated one from the Alexandria database"}, "values": {"is_altermagnet": false, "largest_spin_moment_within_a_sphere_μB": 0.61}, "ground_state": {"method": "r²SCAN", "program": "dft", "energy_above_hull_meV_per_atom": 69, "magnetic_order": "antiferromagnetic", "kind_of_order_is_decided_in_this_method": false}, "notes_on_the_results": {"notes": ["In the calculated order, spins are parallel out to 10.81 Å, and opposed in all of the Co–Co pairs at 11.03 Å and in none at 11.14 Å. The real crystal's pattern can be another.", "It isn't an altermagnet, since a translation takes one spin's atoms to the other's, which makes the two spins' bands the same at every k-point. None of the orders that were searched is one.", "The remaining notes are on the crystal's structure and ground state.", "The magnetic order is undecided, since the lowest states are too close to rank with confidence."]}}